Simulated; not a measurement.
{"material": "amorphous Ge₀.₇Hf₀.₃O₂ on 4H-SiC", "family": "amorphous insulators on GaN and silicon carbide", "design": {"channel": "4H-SiC", "host": "Ge", "guest": "Hf", "share": 0.3, "nitrogen": 0}, "what": "one periodic stack of amorphous Ge₀.₇Hf₀.₃O₂ and 4H-SiC(0001), with two interfaces", "formula": "Hf10C120Ge24H24O80Si120", "method": "Quenched from the melt with the learned potential PET-MAD, and partly relaxed in r²SCAN with the channel's inner planes held. The barriers use this stack's line-up, HSE06 edges for the channel, and dielectric-dependent PBE0 edges for the vibrating glass. The channel is two mirrored halves, whose backs are capped with hydrogen and face each other across a gap.", "check_against_measurements": {"summary": "Barriers for holes were compared with 18 photoemission values from three groups, mostly of simple oxides on GaN. A change of insulator within one group's values was 0.63 eV off, against 1.03 eV for predicting no change, but among the metal oxides alone it was hardly better than predicting no change. Barriers for electrons failed the same check (1.6 eV off, no better than no change), and oxynitrides, the interface's own dipole and the other properties are unchecked.", "properties": {"barrier for holes": {"bar": "missed, with an error in a change of 0.63 eV, where 0.5 was allowed and predicting no change gives 1.03", "least_change_taken_as_resolved": "0.65 eV"}}, "failed": {"barrier for electrons": "an error in a change of 1.63 eV, against a bar of 0.50 and 1.60 for predicting no change"}}, "known_limit": "Against 12 measured cases on GaN and SiC, ten of this method's conduction edges were within about 0.8 eV, as often high as low. MgO's was about 3 eV too low, and that of an oxide of Al and Ti 1.5 eV too high. So a change in the barrier for electrons between insulators was no better than predicting none.", "caveats": ["By our own rule, a cell is partly crystallised if its cations' strongest Bragg peak is over half a perfect crystal's. Glassy ones have 0.15 to 0.4 of it, and some lie between.", "The hybrid's gaps of these glasses can miss those of real films by about 2 eV either way. Silica's is 9.9 eV against a measured 8.9 (Afanas'ev and Stesmans, 2000), and MgO's barriers on GaN are 2.3 eV for holes and 0.1 for electrons, against a measured 1.2 and 2.8 (Supardan and colleagues, 2019)."], "quench_ps": 13.8, "partly_crystallised": false, "strongest_bragg_peak_of_the_cations": 0.204, "barriers_ev": {"electrons": -0.343, "holes": 3.793}, "r2scan_gap_at_one_k_point_ev": 1.898, "largest_force_left_ev_angstrom": 0.062, "structure_from_learned_potential": {"lattice_angstrom": [[9.228, 5.328, 0.0], [-9.228, 5.328, 0.0], [0.0, 0.0, 45.948]], "sites_fractional": [["Si", 0.0023, 0.5048, 0.5967], ["Si", 0.1692, 0.8391, 0.5954], ["Si", 0.0017, 0.0061, 0.5974], ["Si", 0.1678, 0.3343, 0.5978], ["Si", 0.3427, 0.6754, 0.5984], ["Si", 0.3322, 0.1711, 0.5967], ["Si", 0.4998, 0.4998, 0.5962], ["Si", 0.6668, 0.8367, 0.5953], ["Si", 0.5008, 0.0065, 0.5943], ["Si", 0.6659, 0.3379, 0.5962], ["Si", 0.8311, 0.6685, 0.5971], ["Si", 0.8313, 0.1708, 0.5968], ["C", 0.1714, 0.6711, 0.5839], ["C", 0.3333, 0.0052, 0.5822], ["C", 0.1667, 0.1697, 0.5824], ["C", 0.3331, 0.5035, 0.5841], ["C", 0.5013, 0.8386, 0.5819], ["C", 0.4986, 0.3337, 0.582], ["C", 0.6661, 0.6686, 0.5823], ["C", 0.8351, 0.0049, 0.5833], ["C", 0.6682, 0.1722, 0.582], ["C", 0.8354, 0.5038, 0.5828], ["C", 0.9993, 0.8366, 0.5838], ["C", 0.0011, 0.3361, 0.584], ["Si", 0.1679, 0.6672, 0.5422], ["Si", 0.3332, 0.0012, 0.5414], ["Si", 0.1667, 0.1673, 0.5418], ["Si", 0.333, 0.5006, 0.5424], ["Si", 0.4997, 0.8336, 0.5414], ["Si", 0.4994, 0.333, 0.5415], ["Si", 0.6666, 0.6667, 0.5417], ["Si", 0.834, 0.0011, 0.542], ["Si", 0.6672, 0.1678, 0.5414], ["Si", 0.8337, 0.5006, 0.5419], ["Si", 0.9994, 0.8339, 0.5421], ["Si", 0.0002, 0.3335, 0.5423], ["C", 0.1667, 0.5, 0.528], ["C", 0.3333, 0.8333, 0.528], ["C", 0.1667, 1.0, 0.528], ["C", 0.3333, 0.3333, 0.528], ["C", 0.5, 0.6667, 0.528], ["C", 0.5, 0.1667, 0.528], ["C", 0.6667, 0.5, 0.528], ["C", 0.8333, 0.8333, 0.528], ["C", 0.6667, 1.0, 0.528], ["C", 0.8333, 0.3333, 0.528], ["C", 0.0, 0.6667, 0.528], ["C", 0.0, 0.1667, 0.528], ["Si", 0.1667, 0.5, 0.4868], ["Si", 0.3333, 0.8333, 0.4868], ["Si", 0.1667, 1.0, 0.4868], ["Si", 0.3333, 0.3333, 0.4868], ["Si", 0.5, 0.6667, 0.4868], ["Si", 0.5, 0.1667, 0.4868], ["Si", 0.6667, 0.5, 0.4868], ["Si", 0.8333, 0.8333, 0.4868], ["Si", 0.6667, 1.0, 0.4868], ["Si", 0.8333, 0.3333, 0.4868], ["Si", 0.0, 0.6667, 0.4868], ["Si", 0.0, 0.1667, 0.4868], ["C", 0.1667, 0.6667, 0.4731], ["C", 0.3333, 0.0, 0.4731], ["C", 0.1667, 0.1667, 0.4731], ["C", 0.3333, 0.5, 0.4731], ["C", 0.5, 0.8333, 0.4731], ["C", 0.5, 0.3333, 0.4731], ["C", 0.6667, 0.6667, 0.4731], ["C", 0.8333, 0.0, 0.4731], ["C", 0.6667, 0.1667, 0.4731], ["C", 0.8333, 0.5, 0.4731], ["C", 0.0, 0.8333, 0.4731], ["C", 0.0, 0.3333, 0.4731], ["Si", 0.1667, 0.6667, 0.432], ["Si", 0.3333, 0.0, 0.432], ["Si", 0.1667, 0.1667, 0.432], ["Si", 0.3333, 0.5, 0.432], ["Si", 0.5, 0.8333, 0.432], ["Si", 0.5, 0.3333, 0.432], ["Si", 0.6667, 0.6667, 0.432], ["Si", 0.8333, 0.0, 0.432], ["Si", 0.6667, 0.1667, 0.432], ["Si", 0.8333, 0.5, 0.432], ["Si", 0.0, 0.8333, 0.432], ["Si", 0.0, 0.3333, 0.432], ["C", 1.0, 0.5, 0.4184], ["C", 0.1667, 0.8333, 0.4184], ["C", 0.0, 0.0, 0.4184], ["C", 0.1667, 0.3333, 0.4184], ["C", 0.3333, 0.6667, 0.4184], ["C", 0.3333, 0.1667, 0.4184], ["C", 0.5, 0.5, 0.4184], ["C", 0.6667, 0.8333, 0.4184], ["C", 0.5, 1.0, 0.4184], ["C", 0.6667, 0.3333, 0.4184], ["C", 0.8333, 0.6667, 0.4184], ["C", 0.8333, 0.1667, 0.4184], ["Si", 1.0, 0.5, 0.3772], ["Si", 0.1667, 0.8333, 0.3772], ["Si", 0.0, 0.0, 0.3772], ["Si", 0.1667, 0.3333, 0.3772], ["Si", 0.3333, 0.6667, 0.3772], ["Si", 0.3333, 0.1667, 0.3772], ["Si", 0.5, 0.5, 0.3772], ["Si", 0.6667, 0.8333, 0.3772], ["Si", 0.5, 1.0, 0.3772], ["Si", 0.6667, 0.3333, 0.3772], ["Si", 0.8333, 0.6667, 0.3772], ["Si", 0.8333, 0.1667, 0.3772], ["C", 0.1667, 0.6667, 0.3635], ["C", 0.3333, 0.0, 0.3635], ["C", 0.1667, 0.1667, 0.3635], ["C", 0.3333, 0.5, 0.3635], ["C", 0.5, 0.8333, 0.3635], ["C", 0.5, 0.3333, 0.3635], ["C", 0.6667, 0.6667, 0.3635], ["C", 0.8333, 0.0, 0.3635], ["C", 0.6667, 0.1667, 0.3635], ["C", 0.8333, 0.5, 0.3635], ["C", 0.0, 0.8333, 0.3635], ["C", 0.0, 0.3333, 0.3635], ["H", 0.1667, 0.6667, 0.3402], ["H", 0.3333, 0.0, 0.3402], ["H", 0.1667, 0.1667, 0.3402], ["H", 0.3333, 0.5, 0.3402], ["H", 0.5, 0.8333, 0.3402], ["H", 0.5, 0.3333, 0.3402], ["H", 0.6667, 0.6667, 0.3402], ["H", 0.8333, 0.0, 0.3402], ["H", 0.6667, 0.1667, 0.3402], ["H", 0.8333, 0.5, 0.3402], ["H", 0.0, 0.8333, 0.3402], ["H", 0.0, 0.3333, 0.3402], ["Si", 0.9995, 0.503, 0.0004], ["Si", 0.1624, 0.8363, 0.9998], ["Si", 0.9955, 0.0004, 0.0005], ["Si", 0.1675, 0.3354, 0.0024], ["Si", 0.33, 0.6685, 0.0007], ["Si", 0.3283, 0.1654, 0.9995], ["Si", 0.4956, 0.5036, 0.0005], ["Si", 0.6618, 0.8322, 0.9986], ["Si", 0.4972, 0.0031, 1.0], ["Si", 0.6661, 0.3368, 0.9994], ["Si", 0.8265, 0.6685, 0.9984], ["Si", 0.8382, 0.1749, 0.9981], ["C", 0.1645, 0.6707, 0.0134], ["C", 0.3307, 0.0015, 0.014], ["C", 0.164, 0.1666, 0.0144], ["C", 0.3317, 0.5032, 0.0151], ["C", 0.4976, 0.8358, 0.0131], ["C", 0.4966, 0.3343, 0.0124], ["C", 0.6627, 0.6675, 0.0141], ["C", 0.8295, 0.003, 0.0121], ["C", 0.6679, 0.1699, 0.0125], ["C", 0.8319, 0.5034, 0.013], ["C", 0.9949, 0.8331, 0.0136], ["C", 0.0003, 0.3367, 0.0143], ["Si", 0.1663, 0.6676, 0.0547], ["Si", 0.3327, 0.0002, 0.0548], ["Si", 0.1663, 0.1662, 0.0551], ["Si", 0.3335, 0.5009, 0.0554], ["Si", 0.4998, 0.8337, 0.0544], ["Si", 0.4994, 0.3334, 0.0542], ["Si", 0.6662, 0.6669, 0.0547], ["Si", 0.8324, 0.0006, 0.054], ["Si", 0.6673, 0.1672, 0.0542], ["Si", 0.833, 0.5009, 0.0543], ["Si", 0.9988, 0.8328, 0.0545], ["Si", 0.9995, 0.3335, 0.055], ["C", 0.1667, 0.5, 0.0684], ["C", 0.3333, 0.8333, 0.0684], ["C", 0.1667, 1.0, 0.0684], ["C", 0.3333, 0.3333, 0.0684], ["C", 0.5, 0.6667, 0.0684], ["C", 0.5, 0.1667, 0.0684], ["C", 0.6667, 0.5, 0.0684], ["C", 0.8333, 0.8333, 0.0684], ["C", 0.6667, 1.0, 0.0684], ["C", 0.8333, 0.3333, 0.0684], ["C", 0.0, 0.6667, 0.0684], ["C", 0.0, 0.1667, 0.0684], ["Si", 0.1667, 0.5, 0.1096], ["Si", 0.3333, 0.8333, 0.1096], ["Si", 0.1667, 1.0, 0.1096], ["Si", 0.3333, 0.3333, 0.1096], ["Si", 0.5, 0.6667, 0.1096], ["Si", 0.5, 0.1667, 0.1096], ["Si", 0.6667, 0.5, 0.1096], ["Si", 0.8333, 0.8333, 0.1096], ["Si", 0.6667, 1.0, 0.1096], ["Si", 0.8333, 0.3333, 0.1096], ["Si", 0.0, 0.6667, 0.1096], ["Si", 0.0, 0.1667, 0.1096], ["C", 0.1667, 0.6667, 0.1233], ["C", 0.3333, 0.0, 0.1233], ["C", 0.1667, 0.1667, 0.1233], ["C", 0.3333, 0.5, 0.1233], ["C", 0.5, 0.8333, 0.1233], ["C", 0.5, 0.3333, 0.1233], ["C", 0.6667, 0.6667, 0.1233], ["C", 0.8333, 0.0, 0.1233], ["C", 0.6667, 0.1667, 0.1233], ["C", 0.8333, 0.5, 0.1233], ["C", 0.0, 0.8333, 0.1233], ["C", 0.0, 0.3333, 0.1233], ["Si", 0.1667, 0.6667, 0.1644], ["Si", 0.3333, 0.0, 0.1644], ["Si", 0.1667, 0.1667, 0.1644], ["Si", 0.3333, 0.5, 0.1644], ["Si", 0.5, 0.8333, 0.1644], ["Si", 0.5, 0.3333, 0.1644], ["Si", 0.6667, 0.6667, 0.1644], ["Si", 0.8333, 0.0, 0.1644], ["Si", 0.6667, 0.1667, 0.1644], ["Si", 0.8333, 0.5, 0.1644], ["Si", 0.0, 0.8333, 0.1644], ["Si", 0.0, 0.3333, 0.1644], ["C", 1.0, 0.5, 0.178], ["C", 0.1667, 0.8333, 0.178], ["C", 0.0, 0.0, 0.178], ["C", 0.1667, 0.3333, 0.178], ["C", 0.3333, 0.6667, 0.178], ["C", 0.3333, 0.1667, 0.178], ["C", 0.5, 0.5, 0.178], ["C", 0.6667, 0.8333, 0.178], ["C", 0.5, 1.0, 0.178], ["C", 0.6667, 0.3333, 0.178], ["C", 0.8333, 0.6667, 0.178], ["C", 0.8333, 0.1667, 0.178], ["Si", 1.0, 0.5, 0.2192], ["Si", 0.1667, 0.8333, 0.2192], ["Si", 0.0, 0.0, 0.2192], ["Si", 0.1667, 0.3333, 0.2192], ["Si", 0.3333, 0.6667, 0.2192], ["Si", 0.3333, 0.1667, 0.2192], ["Si", 0.5, 0.5, 0.2192], ["Si", 0.6667, 0.8333, 0.2192], ["Si", 0.5, 1.0, 0.2192], ["Si", 0.6667, 0.3333, 0.2192], ["Si", 0.8333, 0.6667, 0.2192], ["Si", 0.8333, 0.1667, 0.2192], ["C", 0.1667, 0.6667, 0.2329], ["C", 0.3333, 0.0, 0.2329], ["C", 0.1667, 0.1667, 0.2329], ["C", 0.3333, 0.5, 0.2329], ["C", 0.5, 0.8333, 0.2329], ["C", 0.5, 0.3333, 0.2329], ["C", 0.6667, 0.6667, 0.2329], ["C", 0.8333, 0.0, 0.2329], ["C", 0.6667, 0.1667, 0.2329], ["C", 0.8333, 0.5, 0.2329], ["C", 0.0, 0.8333, 0.2329], ["C", 0.0, 0.3333, 0.2329], ["H", 0.1667, 0.6667, 0.2562], ["H", 0.3333, 0.0, 0.2562], ["H", 0.1667, 0.1667, 0.2562], ["H", 0.3333, 0.5, 0.2562], ["H", 0.5, 0.8333, 0.2562], ["H", 0.5, 0.3333, 0.2562], ["H", 0.6667, 0.6667, 0.2562], ["H", 0.8333, 0.0, 0.2562], ["H", 0.6667, 0.1667, 0.2562], ["H", 0.8333, 0.5, 0.2562], ["H", 0.0, 0.8333, 0.2562], ["H", 0.0, 0.3333, 0.2562], ["Ge", 0.2054, 0.3251, 0.7853], ["O", 0.8188, 0.6552, 0.6324], ["O", 0.9639, 0.5937, 0.8238], ["O", 0.1769, 0.8455, 0.6308], ["O", 0.253, 0.6432, 0.8599], ["Ge", 0.6544, 0.1109, 0.6522], ["Ge", 0.5401, 0.4473, 0.7965], ["O", 0.8035, 0.6656, 0.9633], ["O", 0.549, 0.2947, 0.8057], ["O", 0.6177, 0.7168, 0.733], ["O", 0.1407, 0.0236, 0.912], ["O", 0.0402, 0.3812, 0.8502], ["Hf", 0.2617, 0.4479, 0.882], ["O", 0.9156, 0.6858, 0.7723], ["O", 0.1154, 0.9721, 0.771], ["O", 0.8785, 0.0173, 0.7773], ["Hf", 0.7592, 0.919, 0.74], ["O", 0.0904, 0.6147, 0.7454], ["O", 0.548, 0.4498, 0.7013], ["O", 0.7032, 0.0599, 0.7303], ["O", 0.3954, 0.102, 0.8518], ["O", 0.1179, 0.5057, 0.6886], ["O", 0.6621, 0.3433, 0.6314], ["O", 0.0052, 0.5023, 0.9648], ["O", 0.6855, 0.5992, 0.8134], ["Ge", 0.2077, 0.897, 0.6662], ["O", 0.098, 0.721, 0.6818], ["O", 0.5488, 0.4553, 0.7588], ["O", 0.1279, 0.4231, 0.92], ["O", 0.1663, 0.2381, 0.6894], ["O", 0.1717, 0.8748, 0.7291], ["Ge", 0.6851, 0.3687, 0.9269], ["Hf", 0.3313, 0.1254, 0.891], ["Ge", 0.1659, 0.166, 0.6513], ["O", 0.4538, 0.1743, 0.7292], ["Ge", 0.4261, 0.8574, 0.7844], ["O", 0.1983, 0.242, 0.7517], ["Hf", 0.6562, 0.6687, 0.9355], ["O", 0.53, 0.2027, 0.9144], ["O", 0.6013, 0.6658, 0.6738], ["Ge", 0.7049, 0.9472, 0.8903], ["O", 0.5008, 0.0196, 0.6298], ["Ge", 0.5298, 0.7756, 0.6577], ["O", 0.8249, 0.492, 0.68], ["O", 0.309, 0.1486, 0.9638], ["Ge", 0.4422, 0.7206, 0.8487], ["O", 0.6605, 0.5039, 0.9141], ["O", 0.3147, 0.5, 0.7241], ["Ge", 0.8734, 0.6808, 0.8097], ["Ge", 0.7411, 0.067, 0.795], ["Ge", 0.1485, 0.9958, 0.9485], ["O", 0.4872, 0.0073, 0.965], ["Ge", 0.8659, 0.2223, 0.8529], ["O", 0.3833, 0.7153, 0.8114], ["Ge", 0.5476, 0.1711, 0.8305], ["O", 0.6161, 0.956, 0.6749], ["O", 0.1254, 0.1813, 0.8111], ["O", 0.4149, 0.7087, 0.6919], ["O", 0.5377, 0.0333, 0.8058], ["O", 0.1671, 0.318, 0.6335], ["Ge", 0.5804, 0.362, 0.7315], ["O", 0.825, 0.08, 0.8282], ["Ge", 0.1492, 0.3745, 0.7073], ["O", 0.8577, 0.121, 0.8837], ["Ge", 0.3038, 0.5004, 0.9477], ["O", 0.6267, 0.1988, 0.6812], ["Hf", 0.2479, 0.7187, 0.7131], ["O", 0.3195, 0.6542, 0.965], ["O", 0.6298, 0.9914, 0.9191], ["O", 0.4052, 0.5574, 0.9153], ["O", 0.7137, 0.2491, 0.8496], ["O", 0.174, 0.0296, 0.6795], ["Hf", 0.5337, 0.0495, 0.7119], ["O", 0.0152, 0.5079, 0.6323], ["O", 0.8637, 0.2006, 0.9622], ["O", 0.1564, 0.8474, 0.9641], ["O", 0.0017, 1.0, 0.9649], ["O", 0.7531, 0.3868, 0.7367], ["O", 0.4431, 0.5645, 0.8576], ["O", 0.5057, 0.4875, 0.6308], ["O", 0.7306, 0.8091, 0.9022], ["O", 0.947, 0.9721, 0.7216], ["O", 0.6171, 0.8939, 0.7793], ["Hf", 0.1357, 0.5711, 0.8224], ["O", 0.1181, 0.4337, 0.7883], ["Ge", 0.1033, 0.7875, 0.763], ["O", 0.4784, 0.5112, 0.9645], ["O", 0.6521, 0.8133, 0.9638], ["Ge", 0.0159, 0.0076, 0.7975], ["O", 0.3164, 0.1674, 0.6328], ["O", 0.3336, 0.9435, 0.9082], ["O", 0.6668, 0.8444, 0.6302], ["O", 0.4023, 0.8547, 0.745], ["O", 0.5776, 0.8892, 0.8602], ["Ge", 0.992, 0.5402, 0.6677], ["Ge", 0.4972, 0.5999, 0.7074], ["O", 0.2824, 0.2804, 0.8818], ["Hf", 0.6637, 0.5035, 0.6574], ["O", 0.6676, 0.3363, 0.9642], ["Ge", 0.9626, 0.36, 0.9405], ["O", 0.0134, 0.0213, 0.6333], ["O", 0.3734, 0.4385, 0.8019], ["O", 0.8077, 0.2443, 0.7836], ["O", 0.2235, 0.7911, 0.7914], ["O", 0.3532, 0.913, 0.6872], ["O", 0.3706, 0.695, 0.6341], ["O", 0.1791, 0.3418, 0.9667], ["Ge", 0.49, 0.0183, 0.9277], ["O", 0.9969, 0.3056, 0.7293], ["Hf", 0.1518, 0.0642, 0.7265], ["Hf", 0.9238, 0.3984, 0.755], ["O", 0.9477, 0.8616, 0.822], ["O", 0.8391, 0.3621, 0.9152], ["O", 0.8171, 0.1768, 0.6328]]}, "structure_after_r2scan": {"lattice_angstrom": [[9.228, 5.328, 0.0], [-9.228, 5.328, 0.0], [0.0, 0.0, 45.948]], "sites_fractional": [["Si", 0.0024, 0.5008, 0.5963], ["Si", 0.1699, 0.8353, 0.5953], ["Si", 0.002, 0.0018, 0.5971], ["Si", 0.168, 0.3309, 0.5976], ["Si", 0.3427, 0.671, 0.5982], ["Si", 0.3331, 0.1676, 0.5963], ["Si", 0.5006, 0.4965, 0.596], ["Si", 0.6676, 0.8326, 0.5951], ["Si", 0.5012, 0.0023, 0.5945], ["Si", 0.6662, 0.3337, 0.5958], ["Si", 0.8323, 0.665, 0.5968], ["Si", 0.832, 0.1667, 0.5965], ["C", 0.1715, 0.6677, 0.5838], ["C", 0.3342, 0.0018, 0.5824], ["C", 0.1672, 0.1665, 0.5824], ["C", 0.3335, 0.5001, 0.5841], ["C", 0.5019, 0.8354, 0.5821], ["C", 0.4993, 0.3308, 0.582], ["C", 0.667, 0.6655, 0.5823], ["C", 0.8356, 0.0013, 0.5833], ["C", 0.6683, 0.1683, 0.5821], ["C", 0.8358, 0.5004, 0.5828], ["C", 0.0003, 0.8334, 0.5838], ["C", 0.0014, 0.3328, 0.5839], ["Si", 0.1679, 0.6666, 0.542], ["Si", 0.3335, 0.0007, 0.5414], ["Si", 0.1668, 0.1667, 0.5417], ["Si", 0.3331, 0.5, 0.5423], ["Si", 0.4998, 0.8331, 0.5414], ["Si", 0.4995, 0.3325, 0.5414], ["Si", 0.6667, 0.6661, 0.5416], ["Si", 0.8341, 0.0004, 0.5418], ["Si", 0.6671, 0.1671, 0.5413], ["Si", 0.8337, 0.5, 0.5418], ["Si", 0.9995, 0.8333, 0.542], ["Si", 0.0002, 0.3329, 0.5421], ["C", 0.1667, 0.5, 0.528], ["C", 0.3333, 0.8333, 0.528], ["C", 0.1667, 1.0, 0.528], ["C", 0.3333, 0.3333, 0.528], ["C", 0.5, 0.6667, 0.528], ["C", 0.5, 0.1667, 0.528], ["C", 0.6667, 0.5, 0.528], ["C", 0.8333, 0.8333, 0.528], ["C", 0.6667, 1.0, 0.528], ["C", 0.8333, 0.3333, 0.528], ["C", 0.0, 0.6667, 0.528], ["C", 0.0, 0.1667, 0.528], ["Si", 0.1667, 0.5, 0.4868], ["Si", 0.3333, 0.8333, 0.4868], ["Si", 0.1667, 1.0, 0.4868], ["Si", 0.3333, 0.3333, 0.4868], ["Si", 0.5, 0.6667, 0.4868], ["Si", 0.5, 0.1667, 0.4868], ["Si", 0.6667, 0.5, 0.4868], ["Si", 0.8333, 0.8333, 0.4868], ["Si", 0.6667, 1.0, 0.4868], ["Si", 0.8333, 0.3333, 0.4868], ["Si", 0.0, 0.6667, 0.4868], ["Si", 0.0, 0.1667, 0.4868], ["C", 0.1667, 0.6667, 0.4731], ["C", 0.3333, 0.0, 0.4731], ["C", 0.1667, 0.1667, 0.4731], ["C", 0.3333, 0.5, 0.4731], ["C", 0.5, 0.8333, 0.4731], ["C", 0.5, 0.3333, 0.4731], ["C", 0.6667, 0.6667, 0.4731], ["C", 0.8333, 0.0, 0.4731], ["C", 0.6667, 0.1667, 0.4731], ["C", 0.8333, 0.5, 0.4731], ["C", 0.0, 0.8333, 0.4731], ["C", 0.0, 0.3333, 0.4731], ["Si", 0.1667, 0.6667, 0.432], ["Si", 0.3333, 0.0, 0.432], ["Si", 0.1667, 0.1667, 0.432], ["Si", 0.3333, 0.5, 0.432], ["Si", 0.5, 0.8333, 0.432], ["Si", 0.5, 0.3333, 0.432], ["Si", 0.6667, 0.6667, 0.432], ["Si", 0.8333, 0.0, 0.432], ["Si", 0.6667, 0.1667, 0.432], ["Si", 0.8333, 0.5, 0.432], ["Si", 0.0, 0.8333, 0.432], ["Si", 0.0, 0.3333, 0.432], ["C", 1.0, 0.5, 0.4184], ["C", 0.1667, 0.8333, 0.4184], ["C", 0.0, 0.0, 0.4184], ["C", 0.1667, 0.3333, 0.4184], ["C", 0.3333, 0.6667, 0.4184], ["C", 0.3333, 0.1667, 0.4184], ["C", 0.5, 0.5, 0.4184], ["C", 0.6667, 0.8333, 0.4184], ["C", 0.5, 1.0, 0.4184], ["C", 0.6667, 0.3333, 0.4184], ["C", 0.8333, 0.6667, 0.4184], ["C", 0.8333, 0.1667, 0.4184], ["Si", 1.0, 0.5, 0.3772], ["Si", 0.1667, 0.8333, 0.3772], ["Si", 0.0, 0.0, 0.3772], ["Si", 0.1667, 0.3333, 0.3772], ["Si", 0.3333, 0.6667, 0.3772], ["Si", 0.3333, 0.1667, 0.3772], ["Si", 0.5, 0.5, 0.3772], ["Si", 0.6667, 0.8333, 0.3772], ["Si", 0.5, 1.0, 0.3772], ["Si", 0.6667, 0.3333, 0.3772], ["Si", 0.8333, 0.6667, 0.3772], ["Si", 0.8333, 0.1667, 0.3772], ["C", 0.1667, 0.6667, 0.3635], ["C", 0.3333, 0.0, 0.3635], ["C", 0.1667, 0.1667, 0.3635], ["C", 0.3333, 0.5, 0.3635], ["C", 0.5, 0.8333, 0.3635], ["C", 0.5, 0.3333, 0.3635], ["C", 0.6667, 0.6667, 0.3635], ["C", 0.8333, 0.0, 0.3635], ["C", 0.6667, 0.1667, 0.3635], ["C", 0.8333, 0.5, 0.3635], ["C", 0.0, 0.8333, 0.3635], ["C", 0.0, 0.3333, 0.3635], ["H", 0.1667, 0.6667, 0.3402], ["H", 0.3333, 0.0, 0.3402], ["H", 0.1667, 0.1667, 0.3402], ["H", 0.3333, 0.5, 0.3402], ["H", 0.5, 0.8333, 0.3402], ["H", 0.5, 0.3333, 0.3402], ["H", 0.6667, 0.6667, 0.3402], ["H", 0.8333, 0.0, 0.3402], ["H", 0.6667, 0.1667, 0.3402], ["H", 0.8333, 0.5, 0.3402], ["H", 0.0, 0.8333, 0.3402], ["H", 0.0, 0.3333, 0.3402], ["Si", 0.9998, 0.4996, 0.0001], ["Si", 0.1633, 0.8334, 0.0001], ["Si", 0.9962, 0.998, 0.0004], ["Si", 0.1677, 0.3325, 0.0026], ["Si", 0.3305, 0.6663, 0.0008], ["Si", 0.3291, 0.163, 0.9997], ["Si", 0.4969, 0.5005, 0.0014], ["Si", 0.6625, 0.8291, 0.9987], ["Si", 0.498, 0.9999, 0.0002], ["Si", 0.6665, 0.3333, 0.9997], ["Si", 0.8285, 0.6655, 0.9991], ["Si", 0.8386, 0.1714, 0.9984], ["C", 0.1647, 0.6676, 0.0133], ["C", 0.3319, 0.9993, 0.0139], ["C", 0.1644, 0.1643, 0.0143], ["C", 0.3324, 0.5009, 0.0151], ["C", 0.4983, 0.8332, 0.0131], ["C", 0.4976, 0.3318, 0.0125], ["C", 0.6641, 0.6653, 0.0142], ["C", 0.83, 1.0, 0.012], ["C", 0.6681, 0.1669, 0.0126], ["C", 0.8327, 0.5002, 0.013], ["C", 0.996, 0.8313, 0.0137], ["C", 0.0008, 0.3342, 0.0142], ["Si", 0.1662, 0.6671, 0.0547], ["Si", 0.3329, 0.9998, 0.0548], ["Si", 0.1662, 0.1658, 0.0551], ["Si", 0.3334, 0.5005, 0.0555], ["Si", 0.4998, 0.8332, 0.0545], ["Si", 0.4994, 0.3327, 0.0544], ["Si", 0.6664, 0.6665, 0.0548], ["Si", 0.8324, 1.0, 0.054], ["Si", 0.6674, 0.1666, 0.0542], ["Si", 0.8333, 0.5002, 0.0544], ["Si", 0.9989, 0.8325, 0.0546], ["Si", 0.9996, 0.3332, 0.055], ["C", 0.1667, 0.5, 0.0684], ["C", 0.3333, 0.8333, 0.0684], ["C", 0.1667, 1.0, 0.0684], ["C", 0.3333, 0.3333, 0.0684], ["C", 0.5, 0.6667, 0.0684], ["C", 0.5, 0.1667, 0.0684], ["C", 0.6667, 0.5, 0.0684], ["C", 0.8333, 0.8333, 0.0684], ["C", 0.6667, 1.0, 0.0684], ["C", 0.8333, 0.3333, 0.0684], ["C", 0.0, 0.6667, 0.0684], ["C", 0.0, 0.1667, 0.0684], ["Si", 0.1667, 0.5, 0.1096], ["Si", 0.3333, 0.8333, 0.1096], ["Si", 0.1667, 1.0, 0.1096], ["Si", 0.3333, 0.3333, 0.1096], ["Si", 0.5, 0.6667, 0.1096], ["Si", 0.5, 0.1667, 0.1096], ["Si", 0.6667, 0.5, 0.1096], ["Si", 0.8333, 0.8333, 0.1096], ["Si", 0.6667, 1.0, 0.1096], ["Si", 0.8333, 0.3333, 0.1096], ["Si", 0.0, 0.6667, 0.1096], ["Si", 0.0, 0.1667, 0.1096], ["C", 0.1667, 0.6667, 0.1233], ["C", 0.3333, 0.0, 0.1233], ["C", 0.1667, 0.1667, 0.1233], ["C", 0.3333, 0.5, 0.1233], ["C", 0.5, 0.8333, 0.1233], ["C", 0.5, 0.3333, 0.1233], ["C", 0.6667, 0.6667, 0.1233], ["C", 0.8333, 0.0, 0.1233], ["C", 0.6667, 0.1667, 0.1233], ["C", 0.8333, 0.5, 0.1233], ["C", 0.0, 0.8333, 0.1233], ["C", 0.0, 0.3333, 0.1233], ["Si", 0.1667, 0.6667, 0.1644], ["Si", 0.3333, 0.0, 0.1644], ["Si", 0.1667, 0.1667, 0.1644], ["Si", 0.3333, 0.5, 0.1644], ["Si", 0.5, 0.8333, 0.1644], ["Si", 0.5, 0.3333, 0.1644], ["Si", 0.6667, 0.6667, 0.1644], ["Si", 0.8333, 0.0, 0.1644], ["Si", 0.6667, 0.1667, 0.1644], ["Si", 0.8333, 0.5, 0.1644], ["Si", 0.0, 0.8333, 0.1644], ["Si", 0.0, 0.3333, 0.1644], ["C", 1.0, 0.5, 0.178], ["C", 0.1667, 0.8333, 0.178], ["C", 0.0, 0.0, 0.178], ["C", 0.1667, 0.3333, 0.178], ["C", 0.3333, 0.6667, 0.178], ["C", 0.3333, 0.1667, 0.178], ["C", 0.5, 0.5, 0.178], ["C", 0.6667, 0.8333, 0.178], ["C", 0.5, 1.0, 0.178], ["C", 0.6667, 0.3333, 0.178], ["C", 0.8333, 0.6667, 0.178], ["C", 0.8333, 0.1667, 0.178], ["Si", 1.0, 0.5, 0.2192], ["Si", 0.1667, 0.8333, 0.2192], ["Si", 0.0, 0.0, 0.2192], ["Si", 0.1667, 0.3333, 0.2192], ["Si", 0.3333, 0.6667, 0.2192], ["Si", 0.3333, 0.1667, 0.2192], ["Si", 0.5, 0.5, 0.2192], ["Si", 0.6667, 0.8333, 0.2192], ["Si", 0.5, 1.0, 0.2192], ["Si", 0.6667, 0.3333, 0.2192], ["Si", 0.8333, 0.6667, 0.2192], ["Si", 0.8333, 0.1667, 0.2192], ["C", 0.1667, 0.6667, 0.2329], ["C", 0.3333, 0.0, 0.2329], ["C", 0.1667, 0.1667, 0.2329], ["C", 0.3333, 0.5, 0.2329], ["C", 0.5, 0.8333, 0.2329], ["C", 0.5, 0.3333, 0.2329], ["C", 0.6667, 0.6667, 0.2329], ["C", 0.8333, 0.0, 0.2329], ["C", 0.6667, 0.1667, 0.2329], ["C", 0.8333, 0.5, 0.2329], ["C", 0.0, 0.8333, 0.2329], ["C", 0.0, 0.3333, 0.2329], ["H", 0.1667, 0.6667, 0.2562], ["H", 0.3333, 0.0, 0.2562], ["H", 0.1667, 0.1667, 0.2562], ["H", 0.3333, 0.5, 0.2562], ["H", 0.5, 0.8333, 0.2562], ["H", 0.5, 0.3333, 0.2562], ["H", 0.6667, 0.6667, 0.2562], ["H", 0.8333, 0.0, 0.2562], ["H", 0.6667, 0.1667, 0.2562], ["H", 0.8333, 0.5, 0.2562], ["H", 0.0, 0.8333, 0.2562], ["H", 0.0, 0.3333, 0.2562], ["Ge", 0.2066, 0.2967, 0.7851], ["O", 0.8212, 0.6498, 0.6323], ["O", 0.9659, 0.565, 0.8225], ["O", 0.1777, 0.8377, 0.6308], ["O", 0.2547, 0.618, 0.8594], ["Ge", 0.6575, 0.0946, 0.6521], ["Ge", 0.5411, 0.4176, 0.7956], ["O", 0.8083, 0.6607, 0.9638], ["O", 0.5494, 0.2633, 0.8035], ["O", 0.6141, 0.6913, 0.7332], ["O", 0.1466, 0.0085, 0.9121], ["O", 0.0393, 0.3561, 0.8487], ["Hf", 0.2654, 0.4316, 0.8838], ["O", 0.9184, 0.6596, 0.7716], ["O", 0.1195, 0.9455, 0.7713], ["O", 0.8799, 0.987, 0.7769], ["Hf", 0.7611, 0.8915, 0.7395], ["O", 0.0937, 0.5906, 0.7452], ["O", 0.5482, 0.4309, 0.7006], ["O", 0.7069, 0.0338, 0.7304], ["O", 0.3961, 0.0808, 0.8511], ["O", 0.1147, 0.4888, 0.688], ["O", 0.6625, 0.3371, 0.6313], ["O", 0.0051, 0.4957, 0.9644], ["O", 0.687, 0.5671, 0.8129], ["Ge", 0.2153, 0.8853, 0.6659], ["O", 0.1039, 0.7082, 0.6812], ["O", 0.5519, 0.4326, 0.7581], ["O", 0.1244, 0.408, 0.9191], ["O", 0.1611, 0.2184, 0.6881], ["O", 0.1753, 0.8516, 0.7292], ["Ge", 0.6849, 0.3572, 0.9273], ["Hf", 0.3346, 0.1062, 0.8909], ["Ge", 0.1667, 0.1582, 0.6503], ["O", 0.4568, 0.1538, 0.7285], ["Ge", 0.429, 0.8299, 0.7841], ["O", 0.2006, 0.2155, 0.7516], ["Hf", 0.6611, 0.6601, 0.9368], ["O", 0.5306, 0.1892, 0.9146], ["O", 0.6054, 0.6547, 0.674], ["Ge", 0.7056, 0.9306, 0.8905], ["O", 0.502, 0.0129, 0.6303], ["Ge", 0.5301, 0.7599, 0.6571], ["O", 0.8266, 0.4847, 0.6804], ["O", 0.3097, 0.1452, 0.9638], ["Ge", 0.4453, 0.6974, 0.8489], ["O", 0.6606, 0.4929, 0.9147], ["O", 0.3137, 0.4753, 0.7226], ["Ge", 0.8745, 0.6513, 0.809], ["Ge", 0.7436, 0.0393, 0.7941], ["Ge", 0.1501, 0.9913, 0.9491], ["O", 0.4907, 0.0001, 0.9649], ["Ge", 0.8665, 0.1978, 0.8517], ["O", 0.3883, 0.6892, 0.8114], ["Ge", 0.5461, 0.1427, 0.8294], ["O", 0.6169, 0.9394, 0.6748], ["O", 0.1249, 0.1527, 0.811], ["O", 0.4148, 0.69, 0.6916], ["O", 0.538, 0.0057, 0.8048], ["O", 0.1669, 0.3113, 0.6335], ["Ge", 0.5827, 0.3417, 0.7302], ["O", 0.8257, 0.0533, 0.8274], ["Ge", 0.1479, 0.3571, 0.7054], ["O", 0.8607, 0.1001, 0.8826], ["Ge", 0.3117, 0.498, 0.949], ["O", 0.637, 0.1838, 0.6819], ["Hf", 0.249, 0.6995, 0.7125], ["O", 0.3223, 0.6512, 0.965], ["O", 0.6372, 0.9852, 0.9187], ["O", 0.4066, 0.5497, 0.9159], ["O", 0.7139, 0.223, 0.8478], ["O", 0.1819, 0.016, 0.6799], ["Hf", 0.5407, 0.0313, 0.7116], ["O", 0.0156, 0.4994, 0.6319], ["O", 0.8655, 0.194, 0.9624], ["O", 0.1581, 0.8432, 0.9643], ["O", 0.0032, 0.997, 0.9647], ["O", 0.7531, 0.3604, 0.7361], ["O", 0.4477, 0.5432, 0.8585], ["O", 0.5078, 0.4848, 0.6308], ["O", 0.7333, 0.7947, 0.9024], ["O", 0.9506, 0.945, 0.7217], ["O", 0.6195, 0.8659, 0.779], ["Hf", 0.1396, 0.5452, 0.822], ["O", 0.1232, 0.4082, 0.7878], ["Ge", 0.1072, 0.7621, 0.763], ["O", 0.4808, 0.506, 0.965], ["O", 0.6531, 0.8061, 0.9638], ["Ge", 0.0175, 0.9791, 0.7973], ["O", 0.3187, 0.1625, 0.6327], ["O", 0.3408, 0.926, 0.9074], ["O", 0.6677, 0.8361, 0.6302], ["O", 0.4043, 0.8306, 0.745], ["O", 0.5747, 0.868, 0.8609], ["Ge", 0.991, 0.529, 0.6672], ["Ge", 0.4965, 0.5795, 0.7066], ["O", 0.2933, 0.2682, 0.8837], ["Hf", 0.6669, 0.4961, 0.6563], ["O", 0.6665, 0.3289, 0.9644], ["Ge", 0.9645, 0.352, 0.9406], ["O", 0.0137, 0.0135, 0.6332], ["O", 0.3746, 0.4073, 0.802], ["O", 0.813, 0.2167, 0.7824], ["O", 0.2267, 0.7633, 0.7913], ["O", 0.3578, 0.8977, 0.6875], ["O", 0.3703, 0.6869, 0.6341], ["O", 0.1815, 0.3397, 0.9667], ["Ge", 0.4936, 0.0052, 0.9279], ["O", 0.9991, 0.2839, 0.7284], ["Hf", 0.1553, 0.04, 0.726], ["Hf", 0.9253, 0.3741, 0.7541], ["O", 0.9473, 0.8318, 0.8215], ["O", 0.8376, 0.3496, 0.9154], ["O", 0.8192, 0.1675, 0.6328]]}, "definitions": "The barrier for holes is the channel's valence edge less the insulator's, and that for electrons is the insulator's conduction edge less the channel's. By our own rule, the glass's valence edge passes over one filled level for every 20 anions, which in oxides usually puts it 0.2 to 0.7 eV under the highest, and with nitrogen can put it further. Its conduction edge passes over up to as many empty levels that are spread over fewer than ten atoms.", "run_times": ["r²SCAN and HSE06 on the channel's crystal (8 atoms): 8 s on 16 vCPUs (Intel Xeon).", "melt, quench and vibrations of the glass with PET-MAD, 6 runs (111 atoms): 2,242 to 2,909 s each on 4 vCPUs (AMD EPYC).", "r²SCAN relaxation of the glass in the DFT code, 6 runs (111 atoms): 162 to 898 s each on 16 vCPUs (AMD EPYC).", "levels of the glass in the DFT code, once with HSE06 and twice with dielectric-dependent PBE0, 6 runs (111 atoms): 508 to 974 s each on 16 vCPUs (AMD EPYC).", "melt and quench of the insulator on the channel with PET-MAD, 10 runs (282 atoms): 1,278 to 1,921 s each on 16 vCPUs (AMD EPYC).", "r²SCAN relaxation of the stack in the DFT code, 10 runs (378 atoms): 232 to 785 s each on 16 vCPUs (Intel Xeon)."]}